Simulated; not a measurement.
{"series": "the step X–H → H in one of that atom's back bonds (X is the site's own atom), at the dangling bonds in a stack of Al₂O₃ on Ge(001)", "what_changes": "the site", "about": "These values are gathered from the members' own records, and the series may have further members that aren't given here. A pair of members is compared in the methods that have both. The methods disagree on it if two put it in opposite orders, each by more than any stated margin, and it's otherwise too close to tell if one is within that margin. Signs are counted likewise. A percentage is null where the mean size is within the margin. Agreement between methods doesn't show that they're right.", "quantities": [{"quantity": "the barrier from the start, in eV", "methods_and_checks": ["Plane-wave PAW DFT, with waves that fade out about a cutoff of 510 eV and end at 561, the one k-point (¼, ¼, ¼) and 0.01 eV of Gaussian smearing. A learned potential proposed each route, and r²SCAN and HSE06 each relaxed its ends and its elastic band, unless a member's note says otherwise. The other hybrids are single points on HSE06's path, and the other functionals on r²SCAN's. Each member has its own lowest route, so the partner atoms can differ, as well as what the series changes. A route has a start and an end. Each is this route's own local minimum, with the reactants or the products side by side, and their lowest form can lie well under it. Against 10 measured activation energies of H₂'s reaction with dangling bonds and of the H's loss, with zero-point terms, HSE06 was 0.35 eV off on average (16% of their size). That missed our marks, but beat predicting no change between like cases. The others' mean misses were: HISS 0.36 eV (17%), r²SCAN 0.39 eV (18%). At the Si and Ge of a channel, its barriers counted from H₂ in the gas were on average 0.33 eV too low (21%), and its energies to free an H atom 0.48 eV too high (18%). Some of the measured barriers count from H₂ dissolved in the oxide, which could move that first error by 0.1 eV (6%) either way. Those are all in Si, SiGe, SiC or SiO₂, and no other material's, passivant's or step's energy was checked. "], "members": [{"member": "a dangling bond on Ge, backed by three Ge, at H104, 0.7 Å into the Ge from interface 1, the upper (001) face of Ge under Al₂O₃"}, {"member": "a dangling bond on Ge, backed by two Ge and one O, at H114, 0.3 Å into the Ge from interface 2, the lower (001) face of Ge under Al₂O₃", "note": "In HSE06 H243 ends on Ge15 alone, and not midway in a bond. In r²SCAN another route's end, with the products placed otherwise, lies 0.12 eV under this one's, so the barrier from there is that much higher. The two paths differ in whether Ge4–H243 changes, so some of the functionals' spread may come from that.", "HSE06": 1.08, "HISS": 1.34, "r²SCAN": 0.96, "RPBE": 0.73}]}, {"quantity": "the reverse barrier, in eV", "methods_and_checks": ["Plane-wave PAW DFT, with waves that fade out about a cutoff of 510 eV and end at 561, the one k-point (¼, ¼, ¼) and 0.01 eV of Gaussian smearing. A learned potential proposed each route, and r²SCAN and HSE06 each relaxed its ends and its elastic band, unless a member's note says otherwise. The other hybrids are single points on HSE06's path, and the other functionals on r²SCAN's. Each member has its own lowest route, so the partner atoms can differ, as well as what the series changes. A route has a start and an end. Each is this route's own local minimum, with the reactants or the products side by side, and their lowest form can lie well under it. Against 10 measured activation energies of H₂'s reaction with dangling bonds and of the H's loss, with zero-point terms, HSE06 was 0.35 eV off on average (16% of their size). That missed our marks, but beat predicting no change between like cases. The others' mean misses were: HISS 0.36 eV (17%), r²SCAN 0.39 eV (18%). At the Si and Ge of a channel, its barriers counted from H₂ in the gas were on average 0.33 eV too low (21%), and its energies to free an H atom 0.48 eV too high (18%). Some of the measured barriers count from H₂ dissolved in the oxide, which could move that first error by 0.1 eV (6%) either way. Those are all in Si, SiGe, SiC or SiO₂, and no other material's, passivant's or step's energy was checked. "], "members": [{"member": "a dangling bond on Ge, backed by three Ge, at H104, 0.7 Å into the Ge from interface 1, the upper (001) face of Ge under Al₂O₃", "HSE06": 0.53, "HISS": 0.56, "r²SCAN": 0.47, "RPBE": 0.5}, {"member": "a dangling bond on Ge, backed by two Ge and one O, at H114, 0.3 Å into the Ge from interface 2, the lower (001) face of Ge under Al₂O₃", "note": "In HSE06 H243 ends on Ge15 alone, and not midway in a bond. In r²SCAN another route's end, with the products placed otherwise, lies 0.12 eV under this one's, so the barrier from there is that much higher. The two paths differ in whether Ge4–H243 changes, so some of the functionals' spread may come from that.", "HSE06": 0.34, "HISS": 0.45, "r²SCAN": 0.28, "RPBE": 0.22}], "agreement": {"margin": 0.05, "all methods": {"on_each_member's_sign": {"agree": 2, "disagree": 0}, "on_each_pair's_order": {"agree": 1, "disagree": 0}}, "HISS against HSE06": {"on_each_member's_sign": {"agree": 2, "disagree": 0}, "on_each_pair's_order": {"agree": 1, "disagree": 0}, "mean_difference": 0.07, "mean_absolute_difference_as_percent_of_the_mean_size": 16.1, "mean_absolute_difference_in_changes_between_members_as_percent_of_their_mean_size": 42.1}, "r²SCAN against HSE06": {"on_each_member's_sign": {"agree": 2, "disagree": 0}, "on_each_pair's_order": {"agree": 1, "disagree": 0}, "mean_difference": -0.06, "mean_absolute_difference_as_percent_of_the_mean_size": 13.8, "mean_absolute_difference_in_changes_between_members_as_percent_of_their_mean_size": 0.0}, "RPBE against HSE06": {"on_each_member's_sign": {"agree": 2, "disagree": 0}, "on_each_pair's_order": {"agree": 1, "disagree": 0}, "mean_difference": -0.075, "mean_absolute_difference_as_percent_of_the_mean_size": 17.2, "mean_absolute_difference_in_changes_between_members_as_percent_of_their_mean_size": 47.4}}}, {"quantity": "the reaction energy, in eV", "methods_and_checks": ["Plane-wave PAW DFT, with waves that fade out about a cutoff of 510 eV and end at 561, the one k-point (¼, ¼, ¼) and 0.01 eV of Gaussian smearing. A learned potential proposed each route, and r²SCAN and HSE06 each relaxed its ends and its elastic band, unless a member's note says otherwise. The other hybrids are single points on HSE06's path, and the other functionals on r²SCAN's. Each member has its own lowest route, so the partner atoms can differ, as well as what the series changes. A route has a start and an end. Each is this route's own local minimum, with the reactants or the products side by side, and their lowest form can lie well under it. Against 10 measured activation energies of H₂'s reaction with dangling bonds and of the H's loss, with zero-point terms, HSE06 was 0.35 eV off on average (16% of their size). That missed our marks, but beat predicting no change between like cases. The others' mean misses were: HISS 0.36 eV (17%), r²SCAN 0.39 eV (18%). At the Si and Ge of a channel, its barriers counted from H₂ in the gas were on average 0.33 eV too low (21%), and its energies to free an H atom 0.48 eV too high (18%). Some of the measured barriers count from H₂ dissolved in the oxide, which could move that first error by 0.1 eV (6%) either way. Those are all in Si, SiGe, SiC or SiO₂, and no other material's, passivant's or step's energy was checked. "], "members": [{"member": "a dangling bond on Ge, backed by three Ge, at H104, 0.7 Å into the Ge from interface 1, the upper (001) face of Ge under Al₂O₃", "HSE06": 0.56, "HISS": 0.72, "r²SCAN": 0.51, "RPBE": 0.32}, {"member": "a dangling bond on Ge, backed by two Ge and one O, at H114, 0.3 Å into the Ge from interface 2, the lower (001) face of Ge under Al₂O₃", "note": "In HSE06 H243 ends on Ge15 alone, and not midway in a bond. In r²SCAN another route's end, with the products placed otherwise, lies 0.12 eV under this one's, so the barrier from there is that much higher. The two paths differ in whether Ge4–H243 changes, so some of the functionals' spread may come from that.", "HSE06": 0.74, "HISS": 0.9, "r²SCAN": 0.69, "RPBE": 0.51}], "agreement": {"margin": 0.05, "all methods": {"on_each_member's_sign": {"agree": 2, "disagree": 0}, "on_each_pair's_order": {"agree": 1, "disagree": 0}}, "HISS against HSE06": {"on_each_member's_sign": {"agree": 2, "disagree": 0}, "on_each_pair's_order": {"agree": 1, "disagree": 0}, "mean_difference": 0.16, "mean_absolute_difference_as_percent_of_the_mean_size": 24.6, "mean_absolute_difference_in_changes_between_members_as_percent_of_their_mean_size": 0.0}, "r²SCAN against HSE06": {"on_each_member's_sign": {"agree": 2, "disagree": 0}, "on_each_pair's_order": {"agree": 1, "disagree": 0}, "mean_difference": -0.05, "mean_absolute_difference_as_percent_of_the_mean_size": 7.7, "mean_absolute_difference_in_changes_between_members_as_percent_of_their_mean_size": 0.0}, "RPBE against HSE06": {"on_each_member's_sign": {"agree": 2, "disagree": 0}, "on_each_pair's_order": {"agree": 1, "disagree": 0}, "mean_difference": -0.235, "mean_absolute_difference_as_percent_of_the_mean_size": 36.2, "mean_absolute_difference_in_changes_between_members_as_percent_of_their_mean_size": 5.6}}}, {"quantity": "the top's height over the separated reactants, with the site neutral, any molecule in the gas and any carrier at the band edge of Ge, in eV", "methods_and_checks": ["Plane-wave PAW DFT, with waves that fade out about a cutoff of 510 eV and end at 561, the one k-point (¼, ¼, ¼) and 0.01 eV of Gaussian smearing. A learned potential proposed each route, and r²SCAN and HSE06 each relaxed its ends and its elastic band, unless a member's note says otherwise. The other hybrids are single points on HSE06's path, and the other functionals on r²SCAN's. Each member has its own lowest route, so the partner atoms can differ, as well as what the series changes. A route has a start and an end. Each is this route's own local minimum, with the reactants or the products side by side, and their lowest form can lie well under it. Against 10 measured activation energies of H₂'s reaction with dangling bonds and of the H's loss, with zero-point terms, HSE06 was 0.35 eV off on average (16% of their size). That missed our marks, but beat predicting no change between like cases. The others' mean misses were: HISS 0.36 eV (17%), r²SCAN 0.39 eV (18%). At the Si and Ge of a channel, its barriers counted from H₂ in the gas were on average 0.33 eV too low (21%), and its energies to free an H atom 0.48 eV too high (18%). Some of the measured barriers count from H₂ dissolved in the oxide, which could move that first error by 0.1 eV (6%) either way. Those are all in Si, SiGe, SiC or SiO₂, and no other material's, passivant's or step's energy was checked. "], "members": [{"member": "a dangling bond on Ge, backed by three Ge, at H104, 0.7 Å into the Ge from interface 1, the upper (001) face of Ge under Al₂O₃"}, {"member": "a dangling bond on Ge, backed by two Ge and one O, at H114, 0.3 Å into the Ge from interface 2, the lower (001) face of Ge under Al₂O₃", "note": "In HSE06 H243 ends on Ge15 alone, and not midway in a bond. In r²SCAN another route's end, with the products placed otherwise, lies 0.12 eV under this one's, so the barrier from there is that much higher. The two paths differ in whether Ge4–H243 changes, so some of the functionals' spread may come from that.", "HSE06": 1.08, "HISS": 1.34, "r²SCAN": 0.96, "RPBE": 0.73}]}]}